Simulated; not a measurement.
{"formula": "GaMoO4F", "space_group": "P4/nmm", "property": "Seebeck coefficient against doping and temperature", "of": {"carriers": "electrons"}, "method": {"name": "Boltzmann equation at a constant relaxation time, on r²SCAN's bands with spin–orbit coupling", "program": "The DFT code and BoltzTraP2 26.3.1", "known_error": "In our only tests with gaps over 1 eV in r²SCAN, on three oxides and TiCoSb, whose gaps reach 2.2 eV, it fell short of all 14 measured coefficients, typically by a third."}, "notes": ["BoltzTraP2 interpolated the bands from 84 k-points that symmetry leaves distinct, and misses further points near the edges by about 1 meV.", "Each mass is that of one parabolic band with as many electrons and the same conductivity or Seebeck coefficient.", "While one sign of carrier conducts, the coefficient depends on how the relaxation time changes with energy, and not on its length. The second set of values has scattering in proportion to the density of states, which in doped crystals missed measurements by more, nearly always falling short, and sometimes had the wrong sign.", "The highest power factor is sought among the dopings of 10¹⁷ to 10²¹ per cm³ that give the coefficient the carriers' own sign, and leave the Fermi level within 0.5 eV of the gap.", "Doping only moves the Fermi level in the static crystal's bands, which is crude at 10²¹ per cm³. Phonon drag and polarons are left out, and whether the crystal can be so doped or so heated isn't calculated.", "The remaining notes are on the crystal's structure and ground state.", "In a wide-gap oxide of Ti, V, Nb, Ta, Mo or W, the gap in r²SCAN is typically 0 to 15% below the measured edge of absorption, by our tests."], "caution": "Some of these results are doubtful; see the notes after them.", "values": {"net_doping_per_cm3": [1e+18, 1e+19, 1e+20, 1e+21], "seebeck_coefficient_microvolt_per_K": {"300 K": [-635, -437, -243, -80], "600 K": [-716, -517, -320, -135], "900 K": [-757, -559, -361, -168]}, "seebeck_coefficient_with_scattering_by_density_of_states_microvolt_per_K": {"300 K": [-586, -389, -201, -58], "600 K": [-678, -480, -284, -111], "900 K": [-726, -528, -331, -145]}, "seebeck_coefficient_by_axis_microvolt_per_K": {"a": {"300 K": [-638, -440, -246, -82], "600 K": [-719, -520, -324, -137], "900 K": [-760, -561, -364, -170]}, "c": {"300 K": [-596, -398, -203, -17], "600 K": [-652, -453, -255, -55], "900 K": [-689, -490, -292, -99]}}, "conductivity_over_relaxation_time_1e18_per_ohm_m_s": {"300 K": [0.016, 0.16, 1.6, 14], "600 K": [0.015, 0.15, 1.4, 13], "900 K": [0.013, 0.13, 1.3, 12]}, "conductivity_over_relaxation_time_by_axis_1e18_per_ohm_m_s": {"a": {"300 K": [0.023, 0.23, 2.3, 21], "600 K": [0.021, 0.21, 2.1, 19], "900 K": [0.019, 0.19, 1.9, 18]}, "c": {"300 K": [0.0036, 0.035, 0.33, 1.6], "600 K": [0.0021, 0.021, 0.2, 1.2], "900 K": [0.0014, 0.014, 0.13, 0.91]}}, "fermi_level_above_the_conduction_band_bottom_eV": {"300 K": [-0.13, -0.07, 0.0, 0.11], "600 K": [-0.31, -0.19, -0.07, 0.09], "900 K": [-0.51, -0.33, -0.15, 0.06]}, "conductivity_mass_in_electron_masses": {"300 K": [1.7, 1.7, 1.8, 2.0], "600 K": [1.9, 1.9, 1.9, 2.1], "900 K": [2.1, 2.1, 2.1, 2.3]}, "seebeck_mass_in_electron_masses": {"300 K": [3.0, 3.0, 3.0, 2.8], "600 K": [2.8, 2.8, 2.8, 2.6], "900 K": [2.6, 2.6, 2.6, 2.4]}, "highest_power_factor_over_relaxation_time_1e10_W_per_m_K2_s": {"300 K": 12, "600 K": 25, "900 K": 35}, "doping_at_that_power_factor_per_cm3": {"300 K": 3e+20, "600 K": 7e+20, "900 K": 1e+21}, "seebeck_coefficient_at_that_power_factor_microvolt_per_K": {"300 K": -151, "600 K": -164, "900 K": -171}, "gap_of_these_bands_eV": 3.42}, "structure": {"origin_choice": 2, "cell": {"a": 6.774, "c": 3.977}, "sites": [["Ga", "2c", 0.25, 0.25, 0.2578], ["Mo", "2a", 0.75, 0.25, 0], ["O", "8i", 0.25, 0.5345, 0.2478], ["F", "2c", 0.25, 0.25, 0.7467]], "relaxed_in": "r²SCAN", "starting_structure": "a calculated one from the Open Quantum Materials Database"}, "ground_state": {"method": "r²SCAN", "program": "dft", "energy_above_hull_meV_per_atom": 19, "magnetic_order": "none"}, "notes_on_the_results": {"notes": ["The bands have a gap of 3.42 eV, against a gap of 3.42 eV without spin–orbit coupling.", "Within 0.3 eV of their bottom, the conduction bands have minima at a point near k = (0, 0, 0.29) (2 valleys). Here k is in the reciprocal axes of the conventional cell. Valleys with a barrier of under 15 meV between them count as one.", "The values without an axis are for grains of all orientations side by side. It can conduct under 5% as well along c as it does at best, so the coefficient there is of little use."]}, "run_times": {"this_property": ["r²SCAN+SOC single point with band energies, 2 runs (14 atoms, 48 k-points): 6 s (bands at 33 k-points) and 11 s (bands at 87 k-points) on 16 vCPUs (AMD EPYC).", "BoltzTraP2, band interpolation and Boltzmann transport (14 atoms, 14 bands, 84 irreducible k-points): 5 s on 4 vCPUs (Intel Xeon).", "BoltzTraP2, band interpolation and search for valleys (14 atoms, 14 bands, 84 irreducible k-points): 2 s on 4 vCPUs (Intel Xeon).", "Together these used 5.0 vCPU-minutes."]}}